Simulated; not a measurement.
{"material": "amorphous SiO₂/largely crystalline HfO₂ with an oxide layer of 50% Ca and 50% Ta", "family": "dipole layers between amorphous silica and largely crystalline hafnia", "design": {"dopant": "Ta", "codopant": "Ca", "share": 50}, "added_cations_1e14_per_cm2": {"Ca": 3.63, "Ta": 3.63}, "method": "Learned potentials made this structure. NEP89 quenched the two films, and PET-MAD relaxed them, and then, with every mass set to 25 u, melted the middle of the stack at 5000 K, held it at 3200 K for 4.5 ps, cooled it to 1400 K in 9 ps and then to 100 K, and relaxed it. r²SCAN at 500 eV (PAW, Γ point, dipole correction) then relaxed it for up to 12 steps, towards 0.12 eV/Å. Atoms tagged 0 stayed where the potentials put them, and those tagged 2 moved as one body. The undoped stacks' and crystalline oxides' values were calculated beforehand in the DFT code, with the same PAW files. A threshold shift is the vacuum step of a blank, which is the same stack with a layer of HfO₂, less this stack's.", "check_against_measurements": "This method missed its check: for six elements, differences between mean shifts were 0.32 V off, where 0.25 was allowed and predicting no change gives 0.44. That supports a large change's direction, and not its size. The other quantities are unchecked. No measured shift was compared for Ca.", "limits": "There is no silicon channel, gate metal or fixed charge, and the layer was put at the interface by hand. The potentials have no explicit long-range electrostatics. PET-MAD's energies favour large dipoles more than r²SCAN's do, so it probably exaggerates differences between layers. The slab's free faces can set its gap. The melt's height is fixed by an assumed volume for each oxide, which the added thickness mostly repeats.", "note": "This is one small glass. Its step scatters from glass to glass by 0.6 to 1.2 V, depending on the layer, so only the mean of many is a prediction. A state's shares are as the DFT code divides it among the atoms, and another division would give other shares.", "zero_of_the_shifts": "The blank only adds HfO₂ to HfO₂, which should shift nothing, yet its vacuum step lies 0.26 ± 0.05 V from that of the stack with no layer, for an unknown cause. So the zero of these shifts is unsure by about that much, and those from the blank were mostly more negative than the measured ones.", "threshold_shift_of_all_cells_V": {"mean": -0.554, "standard_error": 0.076, "cells": 128, "mean_from_the_stack_with_no_layer": -0.289}, "r2SCAN": {"vacuum_step_hafnia_less_silica_eV": -0.923, "slab_gap_eV": 3.949, "highest_filled_state_shares": {"O": 0.96, "Si": 0.0, "Hf": 0.02, "Ta": 0.01, "Ca": 0.01}, "lowest_empty_state_shares": {"O": 0.36, "Si": 0.01, "Hf": 0.03, "Ta": 0.59, "Ca": 0.0}, "threshold_shift_V": 0.149, "largest_force_left_eV_per_angstrom": 0.448, "dopants": {"Ca": {"effective_coordination_number": 4.8, "oxygen_bond_angstrom": 2.349, "share_of_its_oxygens_on_Si": 0.11, "share_of_its_oxygens_on_Hf": 0.84}, "Ta": {"effective_coordination_number": 4.47, "oxygen_bond_angstrom": 1.918, "share_of_its_oxygens_on_Si": 0.31, "share_of_its_oxygens_on_Hf": 0.5}}, "Si_O_Si_bridges": 43, "oxygens_on_one_Si": 10, "O_O_bonds": 0}, "structure_from_the_learned_potentials": {"cell_angstrom": [10.5, 10.5, 29.0], "elements": "O O O O O O Si O O O O Si O Si O O O O O O Si Si O O O Si O O Si Si O O Si O O O Si Si O O O Si O Si O Si O O O O O Si Si Si O O Si Si O Si O Si O Si O O O Si O O O Si O O O Hf O O O Hf Hf Hf O O O Hf Hf O O O O O O O O O O O Hf O O Hf O Hf O Hf O O Hf Hf O O Hf O O Hf Hf Hf O O O O O Hf Hf Hf O O O O O O Hf O O O Hf Hf O O Hf Hf O O O O Ta Ca O O O O Ta O O O O O Ca Ta Ta O Ca O Ca O", "tags": "1000110101101101010001000110101111010011010010111001100011011011001000101211222212112122121222211111122121122121211221122221211112122112111222121111111111111111111111", "positions_angstrom": [[0.245, 5.127, 12.338], [0.661, 9.747, 8.045], [6.392, 0.08, 5.78], [7.056, 6.276, 7.67], [8.782, 1.101, 11.628], [6.642, 4.538, 9.706], [3.548, 4.322, 8.292], [1.655, 9.516, 16.246], [1.014, 5.761, 5.422], [2.085, 8.767, 10.054], [6.348, 7.312, 12.939], [2.032, 4.522, 5.721], [3.368, 6.978, 11.486], [6.265, 9.218, 9.793], [0.21, 8.219, 5.927], [8.956, 2.108, 9.355], [8.786, 9.761, 6.769], [3.688, 5.443, 9.42], [6.623, 9.384, 8.194], [3.448, 2.837, 8.939], [7.683, 5.137, 8.6], [3.413, 8.535, 10.969], [4.848, 4.446, 7.322], [6.923, 8.059, 5.844], [3.56, 4.6, 5.069], [10.323, 5.993, 9.329], [2.799, 4.197, 15.266], [0.083, 6.417, 7.833], [1.593, 10.089, 9.303], [8.781, 2.547, 7.794], [7.222, 8.124, 10.526], [2.467, 4.398, 11.469], [3.066, 5.786, 15.508], [3.3, 9.574, 12.17], [0.452, 0.403, 5.666], [0.275, 2.727, 11.413], [10.4, 6.648, 6.223], [6.131, 1.59, 6.347], [0.573, 4.584, 9.647], [8.75, 6.736, 12.19], [1.228, 3.154, 5.272], [0.902, 4.186, 11.176], [7.602, 1.926, 6.906], [0.953, 1.858, 6.233], [0.288, 6.99, 10.5], [5.069, 4.354, 5.715], [8.756, 5.823, 9.576], [4.742, 8.731, 10.039], [6.464, 2.526, 11.229], [2.431, 1.623, 6.842], [10.278, 2.245, 7.287], [9.919, 1.592, 10.589], [7.14, 1.125, 11.692], [3.51, 1.493, 8.034], [5.62, 2.829, 5.395], [5.017, 1.381, 7.501], [7.612, 7.875, 12.088], [6.374, 4.117, 11.262], [8.871, 6.285, 5.737], [3.596, 5.461, 11.03], [0.59, 0.541, 10.181], [7.275, 6.494, 6.078], [7.145, 4.626, 12.596], [10.343, 6.682, 12.041], [2.263, 4.556, 7.333], [8.531, 4.134, 7.662], [6.524, 0.096, 10.607], [10.399, 9.663, 6.599], [6.222, 5.468, 5.323], [3.064, 0.186, 8.844], [0.528, 7.794, 12.958], [7.186, 9.444, 6.659], [9.446, 3.545, 14.757], [4.037, 10.199, 23.919], [4.293, 6.004, 20.001], [9.238, 7.51, 19.706], [9.273, 2.552, 21.917], [7.533, 7.759, 23.873], [7.539, 10.201, 23.922], [5.784, 3.8, 23.501], [5.691, 10.324, 19.867], [7.536, 1.141, 22.396], [7.434, 0.975, 20.347], [4.305, 9.09, 16.989], [4.035, 2.506, 23.868], [0.741, 7.894, 16.655], [4.039, 6.386, 22.395], [9.286, 0.022, 22.108], [0.119, 9.082, 19.791], [4.034, 4.949, 23.927], [4.106, 1.073, 20.331], [2.279, 2.546, 21.916], [0.54, 4.946, 23.931], [9.281, 7.8, 21.916], [5.788, 0.023, 22.104], [5.946, 0.775, 18.258], [7.425, 5.875, 15.108], [2.152, 7.664, 18.464], [2.247, 1.966, 19.624], [1.218, 3.59, 19.404], [8.259, 4.078, 17.35], [5.789, 9.051, 23.494], [5.782, 2.549, 21.913], [6.11, 5.252, 19.444], [7.534, 4.95, 23.931], [7.215, 2.351, 18.297], [4.255, 8.83, 19.733], [0.53, 2.504, 23.872], [9.283, 3.8, 23.506], [4.334, 7.527, 18.091], [5.788, 5.27, 22.111], [6.174, 6.743, 18.045], [7.536, 6.389, 22.401], [7.707, 6.279, 20.269], [5.532, 3.821, 18.007], [2.29, 9.048, 23.494], [0.54, 6.383, 22.399], [9.235, 0.196, 19.737], [9.711, 8.469, 15.47], [2.295, 7.795, 21.909], [7.529, 2.507, 23.874], [4.043, 7.756, 23.867], [9.288, 5.274, 22.119], [2.137, 9.038, 19.91], [4.036, 1.137, 22.394], [10.016, 9.273, 13.718], [0.284, 6.272, 20.317], [7.33, 3.659, 19.801], [0.53, 1.111, 20.346], [0.545, 7.754, 23.866], [3.012, 2.305, 17.754], [2.288, 5.268, 22.109], [9.287, 9.052, 23.499], [7.957, 9.12, 19.377], [4.814, 1.564, 16.132], [0.538, 10.195, 23.925], [4.244, 3.382, 16.552], [3.137, 0.284, 16.752], [9.04, 1.518, 18.344], [2.284, 0.02, 22.105], [0.535, 1.136, 22.398], [2.286, 3.799, 23.501], [0.8, 0.199, 13.394], [5.789, 7.798, 21.909], [3.651, 5.759, 17.06], [5.766, 3.996, 14.992], [7.878, 3.832, 15.588], [1.113, 2.985, 14.2], [7.286, 2.026, 15.977], [4.284, 6.245, 14.507], [9.667, 7.18, 17.801], [6.748, 0.948, 13.25], [6.027, 5.636, 13.876], [2.302, 1.314, 15.22], [6.949, 9.642, 15.649], [1.698, 6.619, 15.506], [4.952, 4.863, 11.717], [8.296, 9.182, 12.748], [9.569, 4.008, 20.006], [6.114, 0.58, 15.012], [2.757, 0.419, 13.496], [2.264, 0.06, 18.671], [7.744, 7.745, 16.555], [4.411, 10.374, 14.454], [2.166, 5.492, 19.39], [2.898, 1.979, 12.7]]}, "structure_after_r2SCAN": {"cell_angstrom": [10.5, 10.5, 29.0], "elements": "O O O O O O Si O O O O Si O Si O O O O O O Si Si O O O Si O O Si Si O O Si O O O Si Si O O O Si O Si O Si O O O O O Si Si Si O O Si Si O Si O Si O Si O O O Si O O O Si O O O Hf O O O Hf Hf Hf O O O Hf Hf O O O O O O O O O O O Hf O O Hf O Hf O Hf O O Hf Hf O O Hf O O Hf Hf Hf O O O O O Hf Hf Hf O O O O O O Hf O O O Hf Hf O O Hf Hf O O O O Ta Ca O O O O Ta O O O O O Ca Ta Ta O Ca O Ca O", "tags": "1000110101101101010001000110101111010011010010111001100011011011001000101211222212112122121222211111122121122121211221122221211112122112111222121111111111111111111111", "positions_angstrom": [[0.361, 5.246, 12.329], [0.661, 9.747, 8.045], [6.392, 0.08, 5.78], [7.056, 6.276, 7.67], [8.803, 1.076, 11.582], [6.623, 4.514, 9.647], [3.548, 4.322, 8.292], [2.652, 9.057, 16.026], [1.014, 5.761, 5.422], [2.103, 8.813, 10.144], [6.441, 7.268, 12.922], [2.032, 4.522, 5.721], [3.31, 6.85, 11.489], [6.248, 9.136, 9.773], [0.21, 8.219, 5.927], [8.954, 2.11, 9.348], [8.786, 9.761, 6.769], [3.664, 5.411, 9.441], [6.623, 9.384, 8.194], [3.448, 2.837, 8.939], [7.683, 5.137, 8.6], [3.42, 8.415, 11.019], [4.848, 4.446, 7.322], [6.923, 8.059, 5.844], [3.56, 4.6, 5.069], [10.336, 6.043, 9.355], [3.288, 3.922, 15.287], [0.083, 6.417, 7.833], [1.602, 10.087, 9.314], [8.781, 2.547, 7.794], [7.219, 8.037, 10.464], [2.512, 4.232, 11.526], [3.493, 5.516, 15.508], [3.39, 9.269, 12.368], [0.452, 0.403, 5.666], [0.24, 2.771, 11.39], [10.4, 6.648, 6.223], [6.131, 1.59, 6.347], [0.661, 4.681, 9.695], [8.755, 6.662, 12.128], [1.228, 3.154, 5.272], [0.922, 4.214, 11.221], [7.602, 1.926, 6.906], [0.953, 1.858, 6.233], [0.242, 7.108, 10.496], [5.069, 4.354, 5.715], [8.773, 5.786, 9.577], [4.727, 8.648, 10.061], [6.469, 2.459, 11.102], [2.431, 1.623, 6.842], [10.278, 2.245, 7.287], [9.939, 1.613, 10.568], [7.171, 1.085, 11.574], [3.51, 1.493, 8.034], [5.62, 2.829, 5.395], [5.017, 1.381, 7.501], [7.672, 7.846, 12.019], [6.382, 4.048, 11.184], [8.871, 6.285, 5.737], [3.601, 5.339, 11.053], [0.614, 0.573, 10.169], [7.275, 6.494, 6.078], [7.256, 4.533, 12.462], [10.354, 6.769, 12.055], [2.263, 4.556, 7.333], [8.531, 4.134, 7.662], [6.515, 0.012, 10.583], [10.399, 9.663, 6.599], [6.222, 5.468, 5.323], [3.064, 0.186, 8.844], [0.367, 7.874, 13.084], [7.186, 9.444, 6.659], [9.847, 3.408, 14.48], [4.678, 9.82, 23.854], [4.908, 5.674, 19.944], [9.954, 7.133, 19.623], [9.914, 2.173, 21.852], [8.174, 7.38, 23.808], [8.18, 9.822, 23.856], [6.425, 3.421, 23.436], [6.254, 10.11, 19.737], [8.177, 0.762, 22.331], [8.082, 0.443, 20.302], [5.274, 8.919, 17.144], [4.676, 2.127, 23.803], [1.388, 7.682, 16.607], [4.68, 6.007, 22.33], [9.927, -0.357, 22.042], [0.771, 8.734, 19.825], [4.674, 4.57, 23.862], [4.71, 0.769, 20.258], [2.92, 2.167, 21.851], [1.18, 4.566, 23.866], [9.922, 7.421, 21.851], [6.429, -0.356, 22.039], [6.589, 0.623, 18.168], [7.868, 5.788, 15.003], [2.795, 7.441, 18.426], [2.843, 1.677, 19.584], [1.815, 3.283, 19.375], [8.856, 3.866, 17.125], [6.43, 8.672, 23.428], [6.423, 2.17, 21.848], [6.744, 4.937, 19.396], [8.175, 4.571, 23.866], [7.905, 2.144, 18.036], [4.873, 8.533, 19.772], [1.17, 2.124, 23.807], [9.924, 3.421, 23.441], [4.963, 7.273, 18.112], [6.429, 4.891, 22.046], [6.772, 6.461, 18.046], [8.177, 6.01, 22.336], [8.379, 5.93, 20.189], [6.184, 3.631, 17.892], [2.931, 8.669, 23.429], [1.181, 6.004, 22.334], [9.865, -0.16, 19.602], [10.281, 8.477, 15.739], [2.936, 7.416, 21.844], [8.17, 2.128, 23.809], [4.684, 7.377, 23.802], [9.928, 4.894, 22.054], [2.78, 8.783, 19.914], [4.677, 0.758, 22.329], [9.883, 9.329, 13.993], [0.949, 5.893, 20.261], [7.994, 3.298, 19.644], [1.157, 0.75, 20.268], [1.186, 7.375, 23.8], [3.727, 2.087, 17.811], [2.929, 4.889, 22.044], [9.928, 8.673, 23.434], [8.77, 8.742, 18.934], [5.381, 1.379, 16.055], [1.178, 9.816, 23.859], [4.813, 3.194, 16.524], [3.867, 0.016, 16.757], [9.668, 1.21, 18.236], [2.925, -0.359, 22.04], [1.176, 0.756, 22.333], [2.926, 3.42, 23.436], [0.922, 0.019, 13.767], [6.43, 7.419, 21.844], [4.157, 5.532, 17.032], [6.225, 3.882, 14.954], [8.335, 3.726, 15.388], [1.55, 2.701, 14.321], [7.793, 1.863, 15.748], [4.63, 6.071, 14.49], [10.412, 6.761, 17.758], [6.782, 0.959, 13.145], [6.394, 5.576, 13.862], [2.722, 1.074, 15.47], [7.909, 9.594, 15.217], [2.072, 6.253, 15.479], [4.98, 4.748, 11.666], [8.374, 9.152, 12.622], [10.199, 3.684, 19.994], [6.575, 0.364, 14.889], [2.928, 0.019, 13.785], [2.885, -0.238, 18.59], [8.333, 7.786, 16.791], [4.822, 10.07, 14.585], [2.776, 5.191, 19.226], [3.047, 1.537, 12.901]]}, "run_times": ["melt and quench of 2 cells with the learned potential PET-MAD, 64 runs (166 atoms): 2,098 to 5,606 s each on 4 vCPUs (AMD EPYC, Intel Xeon).", "r²SCAN relaxation, 128 runs (166 atoms): 123 to 838 s each on 16 vCPUs (AMD EPYC, Intel Xeon).", "HSE06 single point, 4 runs (166 atoms): 647 to 908 s each on 16 vCPUs (AMD EPYC, Intel Xeon)."]}